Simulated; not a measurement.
{"formula": "C16H16CuN4O8", "space_group": "P-1", "property": "Bader charges", "method": {"name": "r²SCAN+rVV10, with Bader's analysis of the density", "program": "our DFT code", "known_error": "In our tests on over 100 crystals, our DFT code's and VASP's mean charges of an element differed by 0.01 e in the median, and by about 0.3 e at most, in perchlorates, where our DFT code's match a calculation with all the electrons."}, "notes": ["Sites are numbered by element in the order of the structure's list, and are given only where an element's atoms differ by 0.05 e or more.", "A Bader charge is not an oxidation state: in a salt it's usually smaller, and in an alloy it also counts how the atoms share the space.", "Our own script averages the atoms' charges, and gives any maximum of the density on a bond between two like atoms of a non-metal or metalloid to those atoms.", "The remaining notes are on the crystal's structure and ground state.", "r²SCAN binds monovalent Cu in oxides too weakly against divalent Cu and the metal, by about 0.1 eV for each Cu atom in our test against measurement. So it makes Cu₂O unstable against CuO and Cu, though the real one is stable.", "Without a U, the gap in r²SCAN+rVV10 of a compound with moments on an open d shell can be several times too narrow.", "r²SCAN+rVV10 can choose the wrong magnetic order, or give one to a crystal that really has none."], "caution": "The crystal's structure or ground state is in some doubt; see the notes after the results.", "values": {"mean_charges_e": {"N": -1.32, "H": 0.34, "Cu": 1.26, "C": 0.54, "O": -1.25}, "charges_of_unlike_sites_e": {"H1": 0.1, "H2": 0.11, "H3": 0.12, "H4": 0.13, "H5": 0.63, "H6": 0.49, "H7": 0.62, "H8": 0.53, "C1": 0.55, "C2": -0.02, "C3": 0.53, "C4": -0.02, "C5": 1.54, "C6": 0.01, "C7": 0.87, "C8": 0.85, "O1": -1.2, "O2": -1.27, "O3": -1.27, "O4": -1.27}, "mean_basin_volumes_Å3": {"N": 13.9, "H": 3.9, "Cu": 9.3, "C": 8.9, "O": 16.6}}, "structure": {"cell": {"a": 6.96, "b": 7.641, "c": 8.053, "alpha": 108.88, "beta": 90.78, "gamma": 93.39}, "sites": [["N", "2i", 0.0534, 0.1751, 0.8724], ["N", "2i", 0.3349, 0.46, 0.246], ["H", "2i", -0.0027, 0.2673, 0.4963], ["H", "2i", 0.0996, 0.9656, 0.3558], ["H", "2i", 0.2118, 0.5469, 0.6658], ["H", "2i", 0.3159, 0.5813, 0.9693], ["H", "2i", 0.3699, 0.8389, 0.8163], ["H", "2i", 0.3758, 0.4534, 0.3648], ["H", "2i", 0.385, 0.879, 0.023], ["H", "2i", 0.3776, 0.5793, 0.2187], ["Cu", "1a", 0, 0, 0], ["C", "2i", 0.0059, 0.8436, 0.2906], ["C", "2i", 0.0482, 0.287, 0.6293], ["C", "2i", 0.1672, 0.3243, 0.9639], ["C", "2i", 0.1663, 0.4412, 0.7228], ["C", "2i", 0.2186, 0.3249, 0.1439], ["C", "2i", 0.2265, 0.4605, 0.8934], ["C", "2i", 0.47, 0.8874, 0.544], ["C", "2i", 0.4786, 0.9131, 0.3707], ["O", "2i", 0.1477, 0.1949, 0.193], ["O", "2i", 0.3025, 0.8856, 0.9267], ["O", "2i", 0.433, 0.7515, 0.5952], ["O", "2i", 0.4496, 0.8069, 0.2162]], "relaxed_in": "r²SCAN+rVV10", "starting_structure": "a measured one from the Crystallography Open Database"}, "ground_state": {"method": "r²SCAN+rVV10", "program": "our DFT code", "energy_above_hull_meV_per_atom": 219, "magnetic_order": "ferromagnetic", "kind_of_order_is_decided_in_this_method": false}, "notes_on_the_results": {"notes": ["The remaining notes are on the crystal's structure and ground state.", "The magnetic order is undecided, since the lowest states are too close to rank with confidence."]}, "run_times": {"this_property": ["Our DFT code, r²SCAN+rVV10 single point with Bader charges (45 atoms, 120 k-points, spin-polarised): 87 s on 16 vCPUs (AMD EPYC)."]}}